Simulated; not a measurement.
{"formula": "MgZrN2", "space_group": "I4_1/amd", "property": "point defect", "of": {"defect": "Ni on Zr's site"}, "method": {"name": "r²SCAN supercell at one k-point, searched from several starting structures in PBEsol, corrected for its size, and set against HSE06's band edges", "program": "VASP 6.6.1, with our DFT code for the band edges and the permittivity, and pydefect 0.10.1 for the correction", "known_error": "Twenty-nine levels of Ti to Cu, nearly all in tetrahedral semiconductors, were 0.2 eV from measured ones on average, but both in gaps of over 3.5 eV were 0.8 too high; formation energies were 0.5 eV off for Schottky and Frenkel pairs, nearly all in halides, and a like calculation of neutral oxygen vacancies was 0.8 eV off."}, "notes": ["Charges from 0 to −4 were calculated, in a supercell of 80 atoms whose images lie 10.0 Å apart. There, at one mean-value k-point, away from Γ, VASP relaxed 25 defect structures with PBEsol, and then, with r²SCAN, the best at each charge that the defect held. A relaxation stops, often at its first step in the second functional, once it is predicted to gain under 4 meV more in the first or 8 meV in the second, and that gain is counted. One that runs out of steps may have up to 50 meV left. The size correction (after Kumagai and Oba) uses a static permittivity of 42 to 56 by axis.", "N₂ is taken as no richer than at 1000 K and 1 bar, and all else is at 0 K."], "caution": "Some of these results are doubtful; see the notes after them.", "values": {"host_band_gap_eV": 1.6, "stable_charges": [0, -1, -2], "further_charges_may_be_stable": true, "transition_levels": [{"charges": "0/-1", "above_valence_band_eV": 0.82, "below_conduction_band_eV": 0.78}, {"charges": "-1/-2", "above_valence_band_eV": 0.93, "below_conduction_band_eV": 0.66}], "formation_energy_with_fermi_level_at_valence_band_top_eV": {"0": 3.48, "-1": 4.3, "-2": 5.23}, "formation_energy_with_fermi_level_in_mid_gap_eV": 3.48, "growth_for_these_energies": {"favours_the_defect": "most", "chemical_potentials_from_elements_at_0_K_eV": {"Ni": 0.0, "Zr": -3.53}, "in_equilibrium_with": ["N₂ gas at 1000 K and 1 bar", "elemental Ni", "solid Mg₃N₂ from the Materials Project"]}, "unpaired_electrons": {"0": 0, "-1": 1, "-2": 2}, "capture_of_a_carrier": {"charge_before": -1, "captures": "hole", "zero_phonon_line_eV": 0.82, "relaxation_energy_eV": 0.43, "mean_phonon_energy_meV": 56, "huang_rhys_factor": 7.7, "classical_barrier_to_nonradiative_capture_eV": 0.09, "emission_peak_if_radiative_eV": null, "emission_width_at_300_K_eV": null}}, "structure": {"origin_choice": 2, "cell": {"a": 4.457, "c": 9.209}, "sites": [["Mg", "4a", 0, 0.75, 0.125], ["Zr", "4b", 0, 0.25, 0.375], ["N", "8e", 0, 0.25, 0.1347]], "relaxed_in": "r²SCAN", "starting_structure": "a calculated one from the Materials Project"}, "ground_state": {"method": "r²SCAN", "program": "our DFT code", "energy_above_hull_meV_per_atom": 0, "magnetic_order": "none"}, "notes_on_the_results": {"notes": ["Aligned by the mean electrostatic potential, HSE06's valence-band top lies 0.53 eV below r²SCAN's, and its conduction-band bottom 0.07 eV above r²SCAN's, whose gap is 1.00 eV with the supercell's settings. Unless it is said below, a deep level stays put while those edges move, so its depth changes by that edge's shift.", "At a charge of −2, with two unpaired electrons and 76% of the atoms' spin on one Ni, it has 6 N at 2.27 Å, where Zr had 6 N at 2.22 Å. At a charge of −1, with one unpaired electron and 74% of the atoms' spin on one Ni, it has 6 N at 2.07 to 2.26 Å, where Zr had 6 N at 2.22 Å. At a charge of 0, it has 6 N at 2.08 to 2.19 Å, where Zr had 6 N at 2.22 Å.", "At a charge of −1 the defect can capture a hole from the valence-band top, which frees 0.82 eV. The atoms then move, by 1.0 amu^½ Å in mass-weighted distance, and give 0.43 eV to phonons, so the emission peaks at 0.39 eV. Of that relaxation, 0.18 eV is the correction for the cell's size, mostly for the ions' polarisation beyond it. The motion and its forces are only those within the cell. By the forces that set off that motion, the phonons' mean energy is 56 meV, and so the Huang–Rhys factor is 7.7. That makes the band 0.37 eV wide at half its height in the cold, and 0.41 eV at 300 K. The two states' parabolas cross 0.09 eV up, which is the classical barrier to capture without light. Any error in HSE06's gap passes into these energies. Stiff modes rule the phonons' mean energy, so the Huang–Rhys factor is a lower bound. This isn't the light of a transition within Ni's own d or f shells, which wasn't calculated. By these energies so much of what the capture frees goes to phonons that it would hardly give light, so its peak and width are only for information. In our tests in GaN, this method's emission peaks were 0.15 to 0.9 eV too low.", "Where Ni has a partly filled d or f shell, its levels are less sure, since r²SCAN misplaces such a shell. No run was made at a positive charge, since the search stops where PBEsol shows no level of the defect's own for more holes, so such a state isn't ruled out.", "With the Fermi level at the valence-band top, the formation energy is 11.01 eV at a charge of −4. By these runs that charge is never stable, and in a larger cell the defect may not keep it.", "The charge −1 is stable by only 0.06 eV, which is within this method's error, so it may not be stable at all. Only the nearest neighbours are listed, so longer bonds may be left out.", "The remaining notes are on the crystal's structure and ground state.", "At its size, the gap in r²SCAN is typically 20 to 40% too narrow, by our tests, and can be under half the real one."]}, "run_times": {"this_property": ["Our DFT code, r²SCAN single point (8 atoms, 5×5×5 k-mesh): 2 s on 4 vCPUs (AMD EPYC 9R45).", "Our DFT code, HSE06 single point (8 atoms, 147 k-points): 9.7 min on 16 vCPUs (Intel Xeon).", "Our DFT code, r²SCAN single point with band energies (8 atoms, 245 k-points, bands at 4 k-points): 4 s on 4 vCPUs (Intel Xeon 6975P-C).", "Our DFT code, r²SCAN DFPT Γ-point phonons, permittivity and Born charges with their ground state (8 atoms, 245 k-points, 980-point k-mesh for the density and further k-points of its own for the field's response): 32 s on 16 vCPUs (Intel Xeon).", "pydefect, finite-size charge corrections, 26 runs: 2 to 3 s each on 4 vCPUs, summing to 56 s.", "Its runs, timed or not, include those on the perfect crystal, and any on an element, but not those behind its hull of competing phases."]}}